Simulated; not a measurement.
{"formula": "La3CoWO6S3", "space_group": "P6_3/m", "property": "point defect", "of": {"defect": "Co vacancy"}, "method": {"name": "DD-RSH-CAM supercell at one k-point, with the atoms held where r²SCAN left them after a search in PBEsol, and corrected for its size", "program": "VASP 6.6.1, with our DFT code for the band gap and the permittivities, and pydefect 0.10.1 for the correction"}, "notes": ["Charges from +1 to −3 were calculated, in a supercell of 84 atoms whose images lie 10.9 Å apart. There, at one mean-value k-point, away from Γ, VASP relaxed 19 defect structures with PBEsol, and then, with r²SCAN, the best at each charge that the defect held. A relaxation stops, often at its first step in the second functional, once it is predicted to gain under 4 meV more in the first or 8 meV in the second, and that gain is counted. One that runs out of steps may have up to 50 meV left. The size correction (after Kumagai and Oba) uses a static permittivity of 22 to 25 by axis.", "VASP then ran DD-RSH-CAM on four of the defect's structures and on the perfect cell, with the atoms held. Those are the states that were stable in r²SCAN or might become so, and the hybrid hasn't tested any other charge. The valence-band top is the perfect cell's highest level, moved by r²SCAN's step from its k-point to the true top, and the gap of 2.7 eV is DD-RSH-CAM's by our DFT code. These values leave out spin–orbit coupling, which hardly changes the ground state's gap. DD-RSH-CAM's share of exact exchange falls from 100% at short range to 15% at long range, which is the inverse of the crystal's electronic permittivity, and is half way between at 0.3 Å. Where a band edge is made of d levels whose shell isn't full, DD-RSH-CAM's gap can be far too wide: by 1 to 3 eV in the monoxides from MnO to NiO (Liu et al., 2020, J. Phys.: Condens. Matter 32, 015502). In our tests it is 0.7 eV too wide in TiO₂, whose shell is empty, and in LiCoO₂, whose cobalt has no moment, it is 6.5 eV where HSE06 gives 4.2.", "At a charge of −1 or above, the vacancy's holes can bond the anions around it in many ways. So further starting structures brought those anions together, or moved one towards the empty site. The most promising new structures, if any, were also relaxed in r²SCAN, and count where it finds them clearly lower. A still lower one isn't ruled out.", "The host's Co may turn high-spin beside a defect, which wasn't sought, so lower states may have been missed.", "The remaining notes are on the crystal's structure and ground state.", "The gap in r²SCAN is typically 20 to 30% too narrow, by our tests."], "caution": "Some of these results are doubtful; see the notes after them.", "structure": {"cell": {"a": 9.385, "c": 5.539}, "sites": [["La", "6h", 0.4055, 0.09, 0.25], ["Co", "2b", 0, 0, 0], ["W", "2c", "1/3", "2/3", 0.25], ["O", "12i", 0.1626, 0.5265, 0.0259], ["S", "6h", 0.0441, 0.8318, 0.25]], "relaxed_in": "r²SCAN", "starting_structure": "a calculated one from the Alexandria database"}, "values": {"host_band_gap_eV": 2.68}, "ground_state": {"method": "r²SCAN", "program": "our DFT code", "energy_above_hull_meV_per_atom": 0, "magnetic_order": "none"}, "notes_on_the_results": {"notes": ["As the Fermi level rises through the gap, the defect's charge seems to go from +1 to −1, then −3. (+1/−1) isn't settled, and came out 0.99 eV above the valence-band top and 1.69 eV below the conduction-band bottom. It takes more than one electron at once (negative U), and there the charge 0 lies 0.42 eV higher. (−1/−3) isn't settled: at a charge of −2, the search for a trapped hole found only one that has at most a quarter of its orbital on any one atom, and whose depth this method can't give. Such a carrier can still be a small polaron that one atom shares with its neighbours. By r²SCAN or r²SCAN+rVV10, with the self-interaction taken out, most that we examined had over two thirds of their orbital on seven atoms. Whatever that state's energy, the charges −1 and −3 cross 1.19 eV above the valence-band top and 1.48 eV below the conduction-band bottom. The charge of −1 may not be stable at all, since the state at a charge of −2 may lie lower.", "Counting from the valence-band top, the study from r²SCAN's energies, in HSE06's gap of 2.0 eV, has (+1/−1) at 0.70 eV; (−1/−3) unsettled at 0.93 eV. That puts (+1/−1) 1.28 eV below HSE06's conduction-band bottom. Not all of that study's levels are settled.", "At a charge of −3, its 6 nearest S (at first 2.29 Å away) move about 0.2 Å outwards, and its 2 nearest Co (at first 2.77 Å away) move about 0.15 Å inwards. At a charge of −1, its 6 nearest S (at first 2.29 Å away) move by up to 0.3 Å outwards and 0.5 Å inwards, and its 2 nearest Co (at first 2.77 Å away) move about 0.25 Å inwards, and two S have formed a bond of 2.12 Å. At a charge of +1, its 6 nearest S (at first 2.29 Å away) move by up to 0.4 Å outwards and 0.4 Å inwards, and its 2 nearest Co (at first 2.77 Å away) move about 0.35 Å inwards, and 4 atoms have between them formed 2 S–S bonds of 2.10 Å.", "At a charge of 0, DD-RSH-CAM leaves a force of 0.8 eV/Å, net of any in the perfect cell, on an atom of a localised state that misses being stable by 0.42 eV, so that state might gain up to some tenths of an eV by relaxing."], "on_the_method": {"known_error": "This sort of defect wasn't checked systematically, but donors' levels deeper than 0.1 eV were 0.4 eV from measured ones on average, and anion vacancies' 0.2 eV."}}, "run_times": {"this_property": ["Our DFT code, r²SCAN DFPT permittivity and Born charges with their ground state (28 atoms, 96 k-points, further k-points of its own for the field's response): 40 s on 16 vCPUs (Intel Xeon).", "Our DFT code, RPA@r²SCAN dielectric matrix at one q-point with its ground state (28 atoms, 2 k-points, 1,763 empty bands, 150 eV screening cutoff): 68 s on 16 vCPUs (Intel Xeon).", "Our DFT code, DD-RSH-CAM single point (28 atoms, 45 k-points): 4.7 min on 16 vCPUs (Intel Xeon).", "Our DFT code, DD-RSH-CAM's screened stand-in single point with band energies (28 atoms, 45 k-points, bands at 3 k-points): 7.2 min on 16 vCPUs (Intel Xeon).", "Our DFT code, HSE06 single point with band energies (28 atoms, 45 k-points, bands at 3 k-points): 6.4 min on 16 vCPUs (AMD EPYC).", "Our DFT code, r²SCAN single point with band energies (28 atoms, 54 k-points, bands at 4 k-points): 25 s on 4 vCPUs (AMD EPYC).", "Our DFT code, r²SCAN DFPT Γ-point phonons, permittivity and Born charges with their ground state (28 atoms, 96 k-points, further k-points of its own for the field's response): 2.5 min on 16 vCPUs (AMD EPYC).", "pydefect, finite-size charge corrections, 31 runs: 2 to 6 s each on 4 vCPUs, summing to 77 s.", "Its runs, timed or not, include those on the perfect crystal, and the semilocal search for the defect's structures."]}}